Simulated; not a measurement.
{"formula": "CaVO2", "space_group": "R-3m", "property": "surface energy and band edges", "of": {"face": "(2 1 -3 4)", "termination": "CaVO2, with CaVO2 at 1.00 Å beneath it as cut"}, "method": {"name": "r²SCAN+U (U = 1 eV on V) on a slab, with HSE06 for the band edges that are marked so", "program": "dft", "known_error": "Magnets with a gap are untested, and on ten faces of other crystals ionisation energies were on average 0.8 eV too low in r²SCAN and 0.4 eV off in HSE06, and up to 1.7 and 1.1 too low. No slab in those tests had a U."}, "notes": ["The slab was started in the crystal's magnetic order, and no other was tried at the face.", "The band edges are the crystal's own, and leave out the face's states in the gap.", "The moments are sizes, for each element's outermost atoms, however deep those lie. Each is within a sphere whose radius is about 0.4 of its atom's shortest bond, so a change in that bond at the face changes the value by that alone.", "The cut breaks 13.2 Ca–O (2.32 to 2.34 Å) and 13.2 V–O (2.19 to 2.21 Å) bonds per nm², for the two new faces together.", "With a U, the d or f electrons at a face may have several states, and no other was sought.", "The slab is bare and stoichiometric. A learned potential (PET-OMat) chose its cut and starting positions, from which r²SCAN+U relaxed it, with its middle held. A reconstruction may have been missed.", "The remaining notes are on the crystal's structure and ground state.", "In our tests on oxides, the gap in r²SCAN with a U missed measured ones by 0.5 eV on average, and was about as often too wide as too narrow.", "r²SCAN+U can choose the wrong magnetic order, or give one to a crystal that really has none."], "caution": "The crystal's structure or ground state is in some doubt; see the notes after the results.", "values": {"surface_energy_J_per_m2": 1.54, "ionisation_energy_eV": 2.49, "electron_affinity_eV": -0.06, "ionisation_energy_hse06_eV": 2.82, "electron_affinity_hse06_eV": -0.54, "gap_at_face_eV": 0.86, "empty_surface_states_below_conduction_bottom_eV": 1.68, "tensile_surface_stress_averaged_over_directions_N_per_m": 1.2, "outer_atoms_move_out_from_slab_middle_A": {"O": -0.1, "V": -0.23, "Ca": 0.06}, "moment_within_spheres_of_topmost_atoms_μB": {"V": 1.97}, "their_moment_within_spheres_in_the_crystal_μB": {"V": 2.2}}, "structure": {"cell": {"a": 3.229, "c": 15.419}, "sites": [["Ca", "3a", 0, 0, 0], ["V", "3b", 0, 0, 0.5], ["O", "6c", 0, 0, 0.2422]], "relaxed_in": "r²SCAN+U (U = 1 eV on V)", "starting_structure": "a calculated one from the Open Quantum Materials Database", "slab": {"atoms": 80, "thickness_A": 20.4, "surface_cell": {"a": 5.46, "b": 8.54, "gamma": 77.1}}}, "ground_state": {"method": "r²SCAN+U", "program": "dft", "energy_above_hull_meV_per_atom": 26, "magnetic_order": "antiferromagnetic"}, "notes_on_the_results": {"notes": ["Another cut of this face gives 1.53 J/m².", "The remaining notes are on the crystal's structure and ground state.", "The lowest calculated mixture of competing phases rests on the fitted energy of V, with which that metal's compounds are usually off by 0.1 eV for each of its atoms, and seldom by over 0.3. Alloys and other metal-rich compounds of V are left out in r²SCAN+U, and one of them might lower the mixture.", "In rougher runs, whose k-points may differ, another magnetic order has nearly the lowest one's energy, and a gap in r²SCAN+U that is about 0.4 eV narrower.", "A non-collinear magnetic order, of which none was calculated, is likely to be lower.", "In its magnetic order, a distortion strains the crystal by up to 0.4% and shifts atoms by up to 0.03 Å, which is averaged out in the structure that is given."]}, "run_times": {"this_property": ["The learned potential PET-OMat, first guess at the structure, which DFT may not use (16 atoms): 7 s on 4 vCPUs (Intel Xeon).", "The learned potential PET-OMat, screening and relaxations of candidate slabs, 4 runs: from 33 s (at most 96 atoms, 1 face) to 82 s (at most 200 atoms, 2 faces) on 16 vCPUs, summing to 4.2 min.", "r²SCAN+U relaxation in a fixed cell, 8 runs (spin-polarised, cell with vacuum): from 24 s (48 atoms, 9 k-points, 6 steps) to 7.5 min (80 atoms, 15 k-points, 5 steps) on 16 vCPUs (AMD EPYC), summing to 19 min.", "r²SCAN+U single point, 13 runs (spin-polarised): from 26 s (48 atoms, 9 k-points, cell with vacuum) to 5.9 min (80 atoms, 24 k-points, cell with vacuum) on 16 vCPUs (AMD EPYC), summing to 22 min.", "r²SCAN+U single point, 2 runs (16 atoms, spin-polarised): 21 s (72 k-points) and 25 s (200 k-points) on 4 vCPUs (AMD EPYC).", "r²SCAN+U single point with band energies, 4 runs (spin-polarised, cell with vacuum): from 2.5 min (80 atoms, 25 k-points, bands at 20 k-points) to 11 min (80 atoms, 24 k-points, bands at 29 k-points) on 16 vCPUs (AMD EPYC), summing to 27 min.", "r²SCAN+U single point with band energies (16 atoms, 40 k-points, bands at 1 k-point, spin-polarised): 19 s on 4 vCPUs (AMD EPYC).", "HSE06 single point with band energies (16 atoms, 40 k-points, bands at 4 k-points, spin-polarised): 47 s on 16 vCPUs (Intel Xeon).", "HSE06 single point, 3 runs (48 atoms, spin-polarised, cell with vacuum): from 45 min (6 k-points) to 74 min (9 k-points) on 16 vCPUs (AMD EPYC), summing to 2.9 h.", "HSE06 single point (80 atoms, 4 k-points, spin-polarised, cell with vacuum): 2.2 h on 32 vCPUs (AMD EPYC).", "Together these used 136 vCPU-hours.", "These runs were for 4 cuts of its faces together."]}}